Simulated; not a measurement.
{"series": "Loss of Br from MBr4 as a radical, in the gas", "what_changes": "the central atom, M", "about": "These values are gathered from the members' own records, and the series may have further members that aren't given here. A pair of members is compared in the methods that have both. The methods disagree on it if two put it in opposite orders, each by more than any stated margin, and it's otherwise too close to tell if one is within that margin. Signs are counted likewise. A percentage is null where the mean size is within the margin. Agreement between methods doesn't show that they're right.", "quantities": [{"quantity": "the reaction's enthalpy at 298 K, in kJ/mol", "methods_and_checks": [{"for": ["TiBr4", "ZrBr4", "HfBr4", "VBr4", "NbBr4", "TaBr4", "CrBr4", "MoBr4", "WBr4", "ReBr4", "RuBr4", "IrBr4", "PtBr4"], "about": "Single points, in Gaussian bases, on PBE0-D3(BJ) structures, with shared vibrational and spin–orbit terms. CCSD(T) is in a triple-zeta basis, with MP2's correction to quadruple zeta. A member may never have been made. The check that follows covers only the members that are marked as within it. On 30 measured transition metals' bond enthalpies (nearly all to F, Cl or methyl, and none of them to Zr or Hf), ωB97M-V is off by a mean of 18 kJ/mol (4.8%), and passes the marks that were set beforehand."}, {"for": ["SiBr4", "GeBr4", "SnBr4"], "about": "Single points, in Gaussian bases, on PBE0-D3(BJ) structures, with shared vibrational and spin–orbit terms. CCSD(T) is in a triple-zeta basis, with MP2's correction to quadruple zeta. A member may never have been made. The check that follows covers only the members that are marked as within it. On 36 measured main-group bond enthalpies (nearly all to H, halogens or alkyls, and none of them to Ga or In), ωB97M-V is off by a mean of 10 kJ/mol (3.1%), and passes the marks that were set beforehand."}], "members": [{"member": "TiBr4", "note": "It's within the check. ωB97M-V's reaction energy is 44 kJ/mol below CCSD(T)'s 334 (both electronic), so the main value is unsure.", "ωB97M-V": 271.9, "PBE0-D3(BJ)": 302.8, "r²SCAN-D4": 338.3, "ωB97M(2)": 322.6, "CCSD(T)": 316.0}, {"member": "ZrBr4", "ωB97M-V": 391.9, "PBE0-D3(BJ)": 405.1, "r²SCAN-D4": 413.0, "ωB97M(2)": 406.5, "CCSD(T)": 406.3}, {"member": "HfBr4", "ωB97M-V": 422.4, "PBE0-D3(BJ)": 430.9, "r²SCAN-D4": 435.8, "ωB97M(2)": 437.1, "CCSD(T)": 436.4}, {"member": "VBr4", "note": "It's within the check. ωB97M-V's reaction energy is 43 kJ/mol below CCSD(T)'s 262 (both electronic), so the main value is unsure. The DFT code warned of VBr3 in CCSD(T) (reference not lowest), so that method's value is less sure. Its own record has more doubts.", "ωB97M-V": 201.5, "PBE0-D3(BJ)": 232.9, "r²SCAN-D4": 275.3, "ωB97M(2)": 271.9, "CCSD(T)": 244.4}, {"member": "NbBr4", "ωB97M-V": 321.0, "PBE0-D3(BJ)": 340.1, "r²SCAN-D4": 352.1, "ωB97M(2)": 340.8, "CCSD(T)": 336.5}, {"member": "TaBr4", "note": "It's within the check. In ωB97M-V the broken-symmetry singlet (a mixture of spins, with ⟨S²⟩ = 0.60 in ωB97M-V) of TaBr3 is only 1 kJ/mol higher, which is too little to be sure of its spin.", "ωB97M-V": 355.5, "PBE0-D3(BJ)": 368.9, "r²SCAN-D4": 376.5, "ωB97M(2)": 372.5, "CCSD(T)": 367.8}, {"member": "CrBr4", "note": "It's within the check. ωB97M-V's reaction energy is 31 kJ/mol below CCSD(T)'s 202 (both electronic), so the main value is unsure. The DFT code warned of CrBr3 in CCSD(T) (reference not lowest), so that method's value is less sure.", "ωB97M-V": 153.4, "PBE0-D3(BJ)": 178.1, "r²SCAN-D4": 233.9, "ωB97M(2)": 233.2, "CCSD(T)": 184.3}, {"member": "MoBr4", "note": "It's within the check.", "ωB97M-V": 254.9, "PBE0-D3(BJ)": 278.6, "r²SCAN-D4": 301.0, "ωB97M(2)": 282.0, "CCSD(T)": 270.9}, {"member": "WBr4", "note": "It's within the check.", "ωB97M-V": 295.6, "PBE0-D3(BJ)": 313.0, "r²SCAN-D4": 330.3, "ωB97M(2)": 317.2, "CCSD(T)": 307.7}, {"member": "ReBr4", "note": "It's within the check. In ωB97M-V the doublet of ReBr4 is only 20 kJ/mol higher, which is too little to be sure of its spin.", "ωB97M-V": 238.4, "PBE0-D3(BJ)": 259.4, "r²SCAN-D4": 276.4, "ωB97M(2)": 266.0, "CCSD(T)": 249.7}, {"member": "RuBr4", "note": "The DFT code warned of RuBr3 in CCSD(T) (reference not lowest), so that method's value is less sure.", "ωB97M-V": 180.1, "PBE0-D3(BJ)": 197.3, "r²SCAN-D4": 214.1, "ωB97M(2)": 223.6, "CCSD(T)": 195.7}, {"member": "IrBr4", "note": "The methods disagree on the spin of IrBr4: the quartet is lower in r²SCAN-D4. Every value is for the doublet. In ωB97M-V the singlet of IrBr3 is only 19 kJ/mol higher, which is too little to be sure of its spin. The DFT code warned of IrBr3 in CCSD(T) (reference not lowest), so that method's value is less sure.", "ωB97M-V": 161.8, "PBE0-D3(BJ)": 186.8, "r²SCAN-D4": 201.9, "ωB97M(2)": 188.4, "CCSD(T)": 174.4}, {"member": "PtBr4", "note": "In ωB97M-V the broken-symmetry singlet (a mixture of spins, with ⟨S²⟩ = 1.02 in ωB97M-V) of PtBr4 is only 8 kJ/mol higher, which is too little to be sure of its spin. The DFT code warned of PtBr4 in CCSD(T) (large singles, reference not lowest), so that method's value is less sure.", "ωB97M-V": 122.3, "PBE0-D3(BJ)": 160.4, "r²SCAN-D4": 184.3, "ωB97M(2)": 147.3, "CCSD(T)": 135.4}, {"member": "SiBr4", "note": "It's within the check.", "ωB97M-V": 362.1, "PBE0-D3(BJ)": 355.2, "r²SCAN-D4": 351.8, "ωB97M(2)": 370.0, "CCSD(T)": 366.7}, {"member": "GeBr4", "note": "It's within the check.", "ωB97M-V": 285.8, "PBE0-D3(BJ)": 291.0, "r²SCAN-D4": 287.0, "ωB97M(2)": 303.5, "CCSD(T)": 302.7}, {"member": "SnBr4", "note": "It's within the check.", "ωB97M-V": 279.6, "PBE0-D3(BJ)": 282.1, "r²SCAN-D4": 279.7, "ωB97M(2)": 294.0, "CCSD(T)": 289.8}], "agreement": {"margin": 4.0, "all methods": {"on_each_member's_sign": {"agree": 16, "disagree": 0}, "on_each_pair's_order": {"agree": 109, "disagree": 9, "too_close_to_tell": 2}}, "PBE0-D3(BJ) against ωB97M-V": {"on_each_member's_sign": {"agree": 16, "disagree": 0}, "on_each_pair's_order": {"agree": 116, "disagree": 3, "too_close_to_tell": 1}, "mean_difference": 17.8, "mean_absolute_difference_as_percent_of_the_mean_size": 6.9, "mean_absolute_difference_in_changes_between_members_as_percent_of_their_mean_size": 12.9}, "r²SCAN-D4 against ωB97M-V": {"on_each_member's_sign": {"agree": 16, "disagree": 0}, "on_each_pair's_order": {"agree": 109, "disagree": 8, "too_close_to_tell": 3}, "mean_difference": 34.6, "mean_absolute_difference_as_percent_of_the_mean_size": 13.3, "mean_absolute_difference_in_changes_between_members_as_percent_of_their_mean_size": 29.9}, "ωB97M(2) against ωB97M-V": {"on_each_member's_sign": {"agree": 16, "disagree": 0}, "on_each_pair's_order": {"agree": 113, "disagree": 6, "too_close_to_tell": 1}, "mean_difference": 29.9, "mean_absolute_difference_as_percent_of_the_mean_size": 11.1, "mean_absolute_difference_in_changes_between_members_as_percent_of_their_mean_size": 20.7}, "CCSD(T) against ωB97M-V": {"on_each_member's_sign": {"agree": 16, "disagree": 0}, "on_each_pair's_order": {"agree": 115, "disagree": 4, "too_close_to_tell": 1}, "mean_difference": 17.9, "mean_absolute_difference_as_percent_of_the_mean_size": 6.7, "mean_absolute_difference_in_changes_between_members_as_percent_of_their_mean_size": 10.5}}}, {"quantity": "the length of the bond that breaks, in Å", "methods_and_checks": ["Relaxed in PBE0-D3(BJ), in the DFT code. On 33 measured gas-phase bond lengths, PBE0-D3(BJ) is off by a mean of 0.009 Å (0.5%), and passes the marks that were set beforehand."], "members": [{"member": "TiBr4", "PBE0-D3(BJ)": 2.311}, {"member": "ZrBr4", "PBE0-D3(BJ)": 2.463}, {"member": "HfBr4", "PBE0-D3(BJ)": 2.449}, {"member": "VBr4", "PBE0-D3(BJ)": 2.273}, {"member": "NbBr4", "PBE0-D3(BJ)": 2.41}, {"member": "TaBr4", "PBE0-D3(BJ)": 2.41}, {"member": "CrBr4", "PBE0-D3(BJ)": 2.248}, {"member": "MoBr4", "PBE0-D3(BJ)": 2.37}, {"member": "WBr4", "PBE0-D3(BJ)": 2.379}, {"member": "ReBr4", "PBE0-D3(BJ)": 2.37}, {"member": "RuBr4", "PBE0-D3(BJ)": 2.306}, {"member": "IrBr4", "PBE0-D3(BJ)": 2.336}, {"member": "PtBr4", "PBE0-D3(BJ)": 2.367}, {"member": "SiBr4", "PBE0-D3(BJ)": 2.192}, {"member": "GeBr4", "PBE0-D3(BJ)": 2.276}, {"member": "SnBr4", "PBE0-D3(BJ)": 2.445}]}]}